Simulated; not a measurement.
{"material": "amorphous Al₀.₅Si₀.₅O₀.₇N₀.₇ on GaN", "family": "amorphous insulators on GaN and silicon carbide", "design": {"channel": "GaN", "host": "Al", "guest": "Si", "share": 0.5, "nitrogen": 0.5}, "what": "one cell of amorphous Al₀.₅Si₀.₅O₀.₇N₀.₇", "formula": "Al26N36O37Si26", "method": "Quenched from the melt with the learned potential PET-MAD, which also gave the vibrations, and relaxed with its cell in r²SCAN (our DFT code). The gap with vibrations is from one snapshot, so its difference from the gap at rest is noisy. A gap is at Γ. It passes over one filled level for every 20 anions, and up to as many empty ones that are spread over fewer than ten atoms. The optical permittivity is from r²SCAN in VASP.", "check_against_measurements": {"summary": "Barriers for holes were compared with 18 photoemission values from three groups, mostly of simple oxides on GaN. A change of insulator within one group's values was 0.63 eV off, against 1.03 eV for predicting no change, but among the metal oxides alone it was hardly better than predicting no change. Barriers for electrons failed the same check (1.6 eV off, no better than no change), and oxynitrides, the interface's own dipole and the other properties are unchecked.", "properties": {"barrier for holes": {"bar": "missed, with an error in a change of 0.63 eV, where 0.5 was allowed and predicting no change gives 1.03", "least_change_taken_as_resolved": "0.65 eV"}}, "failed": {"barrier for electrons": "an error in a change of 1.63 eV, against a bar of 0.50 and 1.60 for predicting no change"}}, "known_limit": "Against 12 measured cases on GaN and SiC, ten of this method's conduction edges were within about 0.8 eV, as often high as low. MgO's was about 3 eV too low, and that of an oxide of Al and Ti 1.5 eV too high. So a change in the barrier for electrons between insulators was no better than predicting none.", "caveats": ["By our own rule, a cell is partly crystallised if its cations' strongest Bragg peak is over half a perfect crystal's. Glassy ones have 0.15 to 0.4 of it, and some lie between.", "The hybrid's gaps of these glasses can miss those of real films by about 2 eV either way. Silica's is 9.9 eV against a measured 8.9 (Afanas'ev and Stesmans, 2000), and MgO's barriers on GaN are 2.3 eV for holes and 0.1 for electrons, against a measured 1.2 and 2.8 (Supardan and colleagues, 2019)."], "quench_ps": 13.8, "partly_crystallised": false, "density_g_cm3": 2.521, "optical_permittivity_zz": 2.954, "gap_ev": {"r2scan": 3.705, "hse06": 4.59, "dielectric_dependent_pbe0": 6.115, "dielectric_dependent_pbe0_with_vibrations": 6.016}, "cations": {"Al": {"anions_around": 4.077, "median_bond_angstrom": 1.845}, "Si": {"anions_around": 3.923, "median_bond_angstrom": 1.696}}, "largest_force_left_ev_angstrom": 0.048, "structure_from_learned_potential": {"lattice_angstrom": [[11.925, 0.0, 0.0], [0.0, 11.925, 0.0], [0.0, 0.0, 11.925]], "sites_fractional": [["Si", 0.5755, 0.6695, 0.0087], ["N", 0.406, 0.7541, 0.7086], ["N", 0.4184, 0.2727, 0.9975], ["O", 0.9881, 0.2397, 0.108], ["N", 0.6431, 0.8095, 0.3697], ["O", 0.8221, 0.5015, 0.6043], ["N", 0.6066, 0.1797, 0.6012], ["Si", 0.7198, 0.7181, 0.4465], ["N", 0.4225, 0.9694, 0.8581], ["Si", 0.5214, 0.5513, 0.4893], ["O", 0.4919, 0.844, 0.5367], ["N", 0.2315, 0.3804, 0.1281], ["N", 0.6163, 0.8175, 0.7613], ["N", 0.3769, 0.194, 0.7743], ["Al", 0.2456, 0.1039, 0.5402], ["N", 0.8269, 0.8124, 0.7682], ["Si", 0.9665, 0.7924, 0.7776], ["Al", 0.4249, 0.8915, 0.039], ["Si", 0.8532, 0.2313, 0.453], ["Si", 0.9584, 0.2091, 0.9816], ["O", 0.7188, 0.3912, 0.9188], ["Si", 0.1758, 0.7851, 0.4251], ["Si", 0.5288, 0.8843, 0.4075], ["Al", 0.5162, 0.0647, 0.9363], ["Si", 0.4935, 0.3013, 0.1213], ["Si", 0.1948, 0.8057, 0.061], ["Al", 0.4723, 0.8274, 0.8249], ["O", 0.2401, 0.1357, 0.0663], ["N", 0.3529, 0.0185, 0.6333], ["Al", 0.6068, 0.4737, 0.8586], ["Al", 0.6835, 0.0517, 0.5118], ["Al", 0.5483, 0.7551, 0.6391], ["O", 0.6771, 0.5697, 0.7574], ["O", 0.795, 0.3012, 0.7368], ["Si", 0.2827, 0.4557, 0.5046], ["Si", 0.1972, 0.3775, 0.2674], ["Al", 0.6877, 0.1723, 0.7437], ["N", 0.4161, 0.8274, 0.3394], ["O", 0.1304, 0.5197, 0.9483], ["O", 0.2053, 0.0334, 0.8083], ["Si", 0.468, 0.2665, 0.8595], ["N", 0.1093, 0.0616, 0.4816], ["Al", 0.4466, 0.1201, 0.3426], ["N", 0.4902, 0.4225, 0.1941], ["Si", 0.1206, 0.6564, 0.9426], ["O", 0.5117, 0.381, 0.8023], ["Al", 0.4685, 0.1057, 0.5633], ["N", 0.9488, 0.2742, 0.551], ["O", 0.7427, 0.6256, 0.3503], ["N", 0.5021, 0.5934, 0.3485], ["Si", 0.8326, 0.3221, 0.8695], ["Al", 0.377, 0.6833, 0.3926], ["O", 0.7291, 0.0336, 0.767], ["Al", 0.0069, 0.2122, 0.2487], ["Al", 0.3568, 0.8678, 0.6055], ["N", 0.004, 0.7135, 0.6543], ["O", 0.3033, 0.3864, 0.6173], ["N", 0.3112, 0.8464, 0.1293], ["O", 0.8884, 0.2369, 0.325], ["Si", 0.6931, 0.5316, 0.6209], ["O", 0.3396, 0.5957, 0.1649], ["O", 0.6998, 0.6974, 0.9628], ["Al", 0.0423, 0.1612, 0.5921], ["Al", 0.3716, 0.1088, 0.1321], ["N", 0.0145, 0.678, 0.8534], ["O", 0.6221, 0.263, 0.1085], ["N", 0.968, 0.3399, 0.9065], ["O", 0.2361, 0.681, 0.3483], ["Al", 0.4316, 0.3465, 0.3158], ["Al", 0.6844, 0.2435, 0.9855], ["Si", 0.0839, 0.409, 0.8591], ["O", 0.5235, 0.2885, 0.4176], ["O", 0.3505, 0.0279, 0.2632], ["O", 0.1267, 0.5065, 0.2576], ["O", 0.5308, 0.5616, 0.9428], ["Si", 0.465, 0.558, 0.199], ["O", 0.0346, 0.9034, 0.8071], ["O", 0.1076, 0.9047, 0.0624], ["Al", 0.2986, 0.6645, 0.64], ["O", 0.1316, 0.6743, 0.0877], ["Si", 0.3351, 0.0548, 0.7764], ["N", 0.0666, 0.0691, 0.2335], ["N", 0.249, 0.7822, 0.5441], ["Si", 0.616, 0.3051, 0.5152], ["O", 0.742, 0.3115, 0.4708], ["O", 0.1143, 0.2865, 0.3145], ["O", 0.8115, 0.103, 0.4785], ["Si", 0.9616, 0.7252, 0.5257], ["N", 0.5451, 0.028, 0.4293], ["Si", 0.7275, 0.9079, 0.7195], ["O", 0.834, 0.7542, 0.5103], ["N", 0.1988, 0.3268, 0.8627], ["Al", 0.9131, 0.3875, 0.6444], ["N", 0.5932, 0.4445, 0.5601], ["N", 0.1896, 0.8955, 0.3372], ["Al", 0.2569, 0.2851, 0.0081], ["O", 0.7041, 0.9248, 0.5855], ["O", 0.4916, 0.7784, 0.9672], ["N", 0.4873, 0.022, 0.0758], ["N", 0.3812, 0.5788, 0.5262], ["N", 0.4303, 0.218, 0.2247], ["O", 0.1605, 0.5189, 0.5008], ["O", 0.1984, 0.6102, 0.7285], ["O", 0.0053, 0.0991, 0.719], ["Al", 0.26, 0.2915, 0.7239], ["Al", 0.1226, 0.5862, 0.3781], ["N", 0.045, 0.7176, 0.4183], ["Si", 0.1121, 0.0162, 0.3503], ["Al", 0.209, 0.5349, 0.1269], ["O", 0.3629, 0.1529, 0.4642], ["Al", 0.6236, 0.6806, 0.2789], ["N", 0.3016, 0.4029, 0.3715], ["N", 0.5621, 0.6528, 0.1466], ["N", 0.6295, 0.6505, 0.5512], ["Si", 0.0666, 0.0377, 0.8218], ["O", 0.1842, 0.2025, 0.6304], ["N", 0.8192, 0.2002, 0.9444], ["Si", 0.0631, 0.6029, 0.7302], ["Si", 0.3164, 0.8942, 0.2644], ["Al", 0.7201, 0.7158, 0.8214], ["O", 0.2204, 0.7533, 0.9332], ["N", 0.0241, 0.4653, 0.7342], ["Al", 0.1082, 0.0527, 0.0815], ["N", 0.0365, 0.0955, 0.9487], ["N", 0.5911, 0.1839, 0.8728]]}, "structure_after_r2scan": {"lattice_angstrom": [[11.854, 0.018, -0.411], [0.018, 11.996, -0.07], [-0.411, -0.07, 11.723]], "sites_fractional": [["Si", 0.5769, 0.6697, 0.0092], ["N", 0.4126, 0.7577, 0.7088], ["N", 0.4226, 0.2505, 0.9964], ["O", 0.9153, 0.2271, 0.0902], ["N", 0.6366, 0.8021, 0.3717], ["O", 0.8372, 0.5314, 0.5824], ["N", 0.6112, 0.1818, 0.6227], ["Si", 0.7197, 0.7182, 0.4538], ["N", 0.4227, 0.9733, 0.8732], ["Si", 0.5244, 0.5506, 0.493], ["O", 0.4995, 0.8522, 0.5436], ["N", 0.2275, 0.3634, 0.1232], ["N", 0.6235, 0.8156, 0.774], ["N", 0.3853, 0.1908, 0.7601], ["Al", 0.2421, 0.0997, 0.5382], ["N", 0.8343, 0.7991, 0.7728], ["Si", 0.9746, 0.7872, 0.7719], ["Al", 0.4232, 0.8933, 0.0423], ["Si", 0.8448, 0.2308, 0.4537], ["Si", 0.9443, 0.2103, 0.9585], ["O", 0.7263, 0.4032, 0.9267], ["Si", 0.1688, 0.7808, 0.4159], ["Si", 0.531, 0.886, 0.4098], ["Al", 0.5063, 0.0799, 0.9679], ["Si", 0.5035, 0.2867, 0.1285], ["Si", 0.1927, 0.8099, 0.0615], ["Al", 0.4806, 0.8344, 0.83], ["O", 0.2395, 0.1257, 0.0678], ["N", 0.3461, 0.0135, 0.6396], ["Al", 0.6101, 0.4801, 0.8546], ["Al", 0.6807, 0.0526, 0.5222], ["Al", 0.553, 0.7561, 0.6445], ["O", 0.6928, 0.5709, 0.764], ["O", 0.8056, 0.3836, 0.721], ["Si", 0.2811, 0.4538, 0.4991], ["Si", 0.1841, 0.3693, 0.2579], ["Al", 0.6959, 0.1482, 0.7773], ["N", 0.4088, 0.8259, 0.3482], ["O", 0.1478, 0.5202, 0.9558], ["O", 0.2037, 0.0443, 0.817], ["Si", 0.4755, 0.2618, 0.8614], ["N", 0.1032, 0.0662, 0.4692], ["Al", 0.4539, 0.1262, 0.367], ["N", 0.4903, 0.4116, 0.1939], ["Si", 0.1299, 0.6573, 0.9464], ["O", 0.516, 0.3765, 0.8093], ["Al", 0.4526, 0.1394, 0.6189], ["N", 0.9493, 0.2851, 0.5451], ["O", 0.7418, 0.6215, 0.3606], ["N", 0.4992, 0.5873, 0.3471], ["Si", 0.8353, 0.3549, 0.8523], ["Al", 0.3745, 0.6791, 0.3851], ["O", 0.7405, 0.0146, 0.7999], ["Al", 0.9754, 0.2078, 0.2322], ["Al", 0.3612, 0.8672, 0.6], ["N", 0.0145, 0.7127, 0.6477], ["O", 0.3043, 0.3866, 0.6159], ["N", 0.3096, 0.8571, 0.1323], ["O", 0.8687, 0.2216, 0.322], ["Si", 0.7105, 0.5338, 0.6253], ["O", 0.3376, 0.5821, 0.1525], ["O", 0.7052, 0.694, 0.9771], ["Al", 0.0384, 0.1653, 0.5816], ["Al", 0.368, 0.096, 0.1519], ["N", 0.0257, 0.6736, 0.8482], ["O", 0.6347, 0.2611, 0.1081], ["N", 0.9725, 0.3484, 0.9079], ["O", 0.2299, 0.6789, 0.3377], ["Al", 0.4268, 0.3429, 0.3148], ["Al", 0.7012, 0.2564, 0.985], ["Si", 0.0915, 0.4069, 0.8574], ["O", 0.515, 0.2861, 0.4315], ["O", 0.3385, 0.0327, 0.2855], ["O", 0.1232, 0.5014, 0.2381], ["O", 0.5288, 0.5724, 0.9242], ["Si", 0.4651, 0.547, 0.1948], ["O", 0.0387, 0.9036, 0.7978], ["O", 0.1016, 0.9056, 0.0481], ["Al", 0.3043, 0.6664, 0.6366], ["O", 0.1281, 0.6844, 0.0872], ["Si", 0.3316, 0.0488, 0.7812], ["N", 0.0525, 0.0721, 0.2176], ["N", 0.2476, 0.781, 0.539], ["Si", 0.6169, 0.3044, 0.5301], ["O", 0.7331, 0.3091, 0.4699], ["O", 0.0856, 0.2914, 0.2916], ["O", 0.8095, 0.1072, 0.4956], ["Si", 0.9608, 0.7185, 0.5165], ["N", 0.5572, 0.0248, 0.4208], ["Si", 0.7346, 0.8988, 0.7324], ["O", 0.8376, 0.7686, 0.5089], ["N", 0.2041, 0.321, 0.8604], ["Al", 0.9221, 0.4086, 0.6295], ["N", 0.6017, 0.4464, 0.5691], ["N", 0.1768, 0.8933, 0.3283], ["Al", 0.26, 0.2691, 0.0071], ["O", 0.709, 0.9292, 0.5994], ["O", 0.4968, 0.7836, 0.9745], ["N", 0.486, 0.0172, 0.0999], ["N", 0.3819, 0.5756, 0.5228], ["N", 0.4391, 0.2103, 0.2322], ["O", 0.158, 0.5159, 0.4874], ["O", 0.2132, 0.6097, 0.7273], ["O", 0.0021, 0.0971, 0.7042], ["Al", 0.2588, 0.2938, 0.7186], ["Al", 0.1172, 0.5831, 0.3606], ["N", 0.0385, 0.7102, 0.4066], ["Si", 0.1034, 0.0172, 0.3369], ["Al", 0.2089, 0.5158, 0.1117], ["O", 0.3666, 0.1553, 0.4856], ["Al", 0.6216, 0.6736, 0.2818], ["N", 0.2937, 0.392, 0.3666], ["N", 0.5603, 0.6391, 0.1446], ["N", 0.6332, 0.6514, 0.5574], ["Si", 0.0634, 0.0385, 0.8129], ["O", 0.1823, 0.2009, 0.6264], ["N", 0.81, 0.2164, 0.8819], ["Si", 0.078, 0.6043, 0.7259], ["Si", 0.3101, 0.8982, 0.2721], ["Al", 0.7297, 0.7118, 0.8355], ["O", 0.2283, 0.7532, 0.9374], ["N", 0.0397, 0.4682, 0.7303], ["Al", 0.1038, 0.0495, 0.0731], ["N", 0.0283, 0.1007, 0.9388], ["N", 0.5927, 0.1763, 0.8871]]}, "run_times": ["r²SCAN and HSE06 on the channel's crystal in our DFT code (4 atoms): 11 s on 16 vCPUs (Intel Xeon).", "melt, quench and vibrations of the glass with PET-MAD, 6 runs (125 atoms): 3,149 to 3,242 s each on 4 vCPUs (AMD EPYC).", "r²SCAN relaxation of the glass in our DFT code, 6 runs (125 atoms): 119 to 479 s each on 16 vCPUs (AMD EPYC).", "levels of the glass in our DFT code, once with HSE06 and twice with dielectric-dependent PBE0, 6 runs (125 atoms): 176 to 347 s each on 16 vCPUs (AMD EPYC, Intel Xeon).", "melt and quench of the insulator on the channel with PET-MAD, 10 runs (314 atoms): 801 to 1,731 s each on 16 vCPUs (AMD EPYC, Intel Xeon).", "r²SCAN relaxation of the stack in our DFT code, 10 runs (404 atoms): 348 to 858 s each on 16 vCPUs (AMD EPYC)."]}